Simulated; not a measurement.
{"formula": "Hf2AuB2", "space_group": "Cmmm", "property": "optical response and colour of a metal", "method": {"name": "r²SCAN", "program": "dft", "known_error": "In our tests on 21 metals, its reflectance near 633 nm missed the measured one by 4 percentage points in the median, but by 19 to 28 in copper, TiN and AuAl₂, and in an earlier test by 38 in VN."}, "notes": ["The spectrum is that of independent particles, without local fields or spin–orbit coupling. The free electrons' damping isn't calculated, but taken as 0.1 eV. The transitions between bands are smeared by 0.1 eV, and their lifetimes, which would smooth peaks and dips, are left out.", "A reflectance is a flat surface's at normal incidence, and the colour is that of its mirror reflection in daylight. They and ε are means over polarisations. The film is free-standing and has that mean ε, and the sunlight is AM1.5G. The sphere is far smaller than the wavelength, and a value for a range is a mean over photon energy. The dip is the lowest clear local minimum from 390 to 750 nm, and its place is only rough.", "r²SCAN puts the filled d bands of Au too high, so any transitions from them begin too low, in a true metal by some tenths of an eV.", "The lowest plasmon is taken as the first energy at which ε₁ rises through zero with an ε₂ under 2, or under 5 if that zero is sharp. The strongest peak of energy loss can lie far higher. Over 8 eV ε₁ often grazes zero, so the plasmon can be many eV wide, and another zero could have counted. Its energy hasn't been tested against measurement."], "values": {"unscreened_plasma_energy_of_free_electrons_eV": 5.63, "least_unscreened_plasma_energy_over_polarisations_eV": 4.96, "polarisation_of_plasmon_and_onset": "along a", "lowest_plasmon_eV": 18.21, "interband_onset_eV": null, "reflectance_percent": {"450 nm": 35, "550 nm": 36, "633 nm": 44, "650 nm": 46}, "permittivity_at_633_nm": {"ε1": 0.2, "ε2": 9.9}, "dip_in_reflectance": {"wavelength_nm": 440, "reflectance_percent": 35}, "interband_ε2": {"0.5 eV": 29, "0.75 eV": 22, "1 eV": 22, "1.25 eV": 14, "1.5 eV": 13, "2 eV": 9.4, "3 eV": 9.7, "5 eV": 7.5}, "colour_CIELAB": {"L*": 68, "a*": 5, "b*": 2, "C*": 5}, "sunlight_absorbed_by_an_opaque_piece_percent": 45, "daylight_through_a_10_nm_film_percent": 42, "width_of_hyperbolic_range_eV": 0.0, "absorption_of_a_small_sphere_in_water_um2_per_um3": {"400 to 700 nm": 18, "700 to 1350 nm": 8.2}, "mean_interband_ε2_from_800_to_2500_nm": 19}, "structure": {"cell": {"a": 3.134, "b": 12.844, "c": 3.412}, "sites": [["Hf", "4i", 0, 0.1442, 0], ["Au", "2c", 0.5, 0, 0.5], ["B", "4j", 0, 0.2797, 0.5]], "relaxed_in": "r²SCAN", "starting_structure": "a calculated one from the Open Quantum Materials Database"}, "ground_state": {"method": "r²SCAN", "program": "dft", "energy_above_hull_meV_per_atom": 79, "magnetic_order": "none"}, "notes_on_the_results": {"notes": ["The free electrons' plasma energy is 5.63 eV (5.9 along a, 5.0 along b and 5.9 along c). The plasmon is given for light polarised along a, where the crystal conducts best. That polarisation's ε₁ first rises through zero at 1.79 eV, but with an ε₂ of 10 that is too damped to count as a plasmon. The lowest zero that is sharp, or has little loss, is the plasmon at 18.21 eV.", "Up to 8 eV, the mean ε₂ of the transitions between bands has local peaks of 14 at 3.5 eV and 10 at 6.0 eV. For light polarised along a, the ε₂ of the transitions between bands is already over 1 at 0.3 eV, the lowest energy that is looked at, so no onset is given. A clear window, in which it stays under 1 just above the plasmon, is looked for only where the plasmon lies under 5 eV.", "At 633 nm, by axis, ε is 2.3 + 10i along a, 1.2 + 13i along b and −2.9 + 6.7i along c. Depending on the polarisation, it reflects 39% along a, 45% along b and 47% along c, a contrast of 8 points.", "Between 0.5 and 5 eV, a small sphere of it in water absorbs with its most prominent peak at 2.01 eV, where its cross-section for each volume is 20 μm² per μm³ and ε is −2.0 + 6.6i for the polarisation that absorbs most. By 5 eV that cross-section has risen further, to 47. The sphere's plasmon needs ε₁ near −3.5 and a small ε₂.", "From 6.19 eV to 8 eV, the highest that is looked at, ε₁ is negative for one polarisation and positive for another, and that is the widest of several such stretches. But to count as hyperbolic it has to be larger in size than ε₂ in both, and no such range is 0.05 eV wide. Within that stretch it comes nearest at 7.56 eV, where ε is 1.8 + 6.9i along a, −2.9 + 7.1i along b and −0.80 + 6.5i along c."]}, "run_times": {"this_property": ["r²SCAN single point with independent-particle optics (5 atoms, 1,080 k-points, 540-point k-mesh for the optics, 73 bands, k·p interpolation between the k-points): 32 s on 4 vCPUs (AMD EPYC)."]}}